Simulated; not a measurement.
{"formula": "MgSc5N6", "space_group": "C2/m", "property": "surface energy and work function", "of": {"face": "(1 0 -1)", "termination": "MgSc5N6, with MgSc5N6 at 2.24 Å beneath it as cut"}, "method": {"name": "r²SCAN on a slab", "program": "dft", "known_error": "In our r²SCAN tests, work functions were 0.2 eV too low on average and up to 0.7 (37 faces of 16 crystals), and five elements' mean surface energies within 21% of measurement; compounds' are untested."}, "notes": ["The surface stress is rough: in our test on one face of a metal, it went from 0.8 to 1.9 N/m with the mesh and the thickness.", "The cut breaks 16.6 Sc–N (2.20 to 2.25 Å) and 3.3 Mg–N (2.29 Å) bonds per nm², for the two new faces together.", "The slab is bare and stoichiometric. A learned potential (PET-OMat) chose its cut and starting positions, from which r²SCAN relaxed it. A reconstruction may have been missed, and no other thickness was tried."], "values": {"surface_energy_J_per_m2": 1.31, "work_function_eV": 4.56, "tensile_surface_stress_averaged_over_directions_N_per_m": 3.4, "outer_atoms_move_out_from_slab_middle_A": {"N": -0.02, "Sc": -0.05, "Mg": -0.1}}, "structure": {"cell": {"a": 5.495, "b": 9.514, "c": 5.492, "beta": 109.52}, "sites": [["Mg", "2a", 0, 0, 0], ["Sc", "2d", 0, 0.5, 0.5], ["Sc", "4g", 0, 0.3328, 0], ["Sc", "4h", 0, 0.1656, 0.5], ["N", "4i", 0.2546, 0, 0.7453], ["N", "8j", 0.2462, 0.3302, 0.7482]], "relaxed_in": "r²SCAN", "starting_structure": "a calculated one from the Alexandria database", "slab": {"atoms": 60, "thickness_A": 11.2, "surface_cell": {"a": 6.34, "b": 9.51, "gamma": 90.0}}}, "ground_state": {"method": "r²SCAN", "program": "dft", "energy_above_hull_meV_per_atom": 83, "magnetic_order": "none"}, "notes_on_the_results": {"notes": ["The remaining notes are on the crystal's structure and ground state.", "The ground state's Fermi level lies about 0.8 eV below a gap of about 0.9 eV, with 1 hole between them for every 12 atoms."]}, "run_times": {"this_property": ["The learned potential PET-OMat, first guess at the structure, which DFT may not use (12 atoms): 16 s on 4 vCPUs (AMD EPYC).", "The learned potential PET-OMat, screening and relaxations of candidate slabs, 3 runs (at most 112 atoms): from 31 s (1 face) to 3.9 min (17 faces) on 16 vCPUs, summing to 6.1 min.", "r²SCAN relaxation in a fixed cell, 2 runs (30 k-points, cell with vacuum): 2.0 min (72 atoms, 6 steps) and 2.1 min (60 atoms, 4 steps) on 16 vCPUs (Intel Xeon).", "r²SCAN single point, 3 runs: from 82 s (60 atoms, 56 k-points, cell with vacuum) to 3.6 min (72 atoms, 56 k-points, cell with vacuum) on 16 vCPUs (Intel Xeon), summing to 6.5 min.", "r²SCAN single point (12 atoms, 1,624 k-points): 1.7 min on 4 vCPUs (AMD EPYC).", "r²SCAN single point (60 atoms, 54 k-points, cell with vacuum): 4 s on one H100 GPU.", "r²SCAN single point (12 atoms, 1,566 k-points): 38 s on 16 vCPUs (AMD EPYC).", "r²SCAN relaxation in a fixed cell (60 atoms, 24 k-points, cell with vacuum, 4 steps): 4 s on one H100 GPU.", "Together these used 4.8 vCPU-hours and 8 s of an H100.", "These runs were for 3 cuts of its faces together."]}}